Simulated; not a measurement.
{"formula": "CN3SO2F3", "space_group": "P2_1/c", "property": "band gap", "method": {"name": "HSE06, without phonons or spin–orbit coupling, but for the values that name the coupling", "program": "dft", "known_error": "In our tests on crystals of molecules or rare-gas atoms, HSE06's gap was 2 to 4.6 eV narrower than our G₀W₀'s and 3.8 narrower than one measured band gap, though 0.3 above one edge of absorption."}, "notes": ["HSE06's band edges were sought on its k-mesh, at points where the ground state's bands lie at or near their edges, and where its own levels pointed to a narrower gap. So a place that symmetry doesn't fix is usually taken from those bands, and is only rough.", "Coordinates of k are in the reciprocal axes of the conventional cell."], "structure": {"cell": {"a": 5.077, "b": 16.397, "c": 6.743, "beta": 106.18}, "sites": [["C", "4e", 0.0933, 0.0809, 0.2298], ["N", "4e", 0.2968, 0.1982, 0.5204], ["N", "4e", 0.4145, 0.1608, 0.6823], ["N", "4e", 0.4639, 0.6323, 0.6698], ["S", "4e", 0.009, 0.6582, 0.1024], ["O", "4e", 0.1224, 0.6129, 0.9648], ["O", "4e", 0.1533, 0.721, 0.2346], ["F", "4e", 0.1145, 0.5295, 0.3378], ["F", "4e", 0.1509, 0.1174, 0.072], ["F", "4e", 0.3122, 0.0404, 0.3394]], "relaxed_in": "r²SCAN+rVV10", "starting_structure": "a measured one from the Crystallography Open Database"}, "values": {"band_gap_eV": 6.22, "gap_type": "indirect", "valence_top_at": "near k = (0.35, 0, −0.15)", "conduction_bottom_at": "near k = (0.19, 0, −0.53)", "least_direct_gap_eV": 6.3, "least_direct_gap_at": "near k = (0.4, 0.08, 0.28)", "band_gap_with_spin_orbit_eV": 6.22}, "ground_state": {"method": "r²SCAN+rVV10", "program": "dft", "energy_above_hull_meV_per_atom": 380, "band_gap_eV": 5.07, "magnetic_order": "none"}, "notes_on_the_results": {"notes": ["Spin–orbit coupling doesn't change the gap in r²SCAN on this structure, and so is taken not to change HSE06's.", "The remaining notes are on the crystal's structure and ground state.", "Its volume ends 7% smaller than in the measured structure from which it began. The calculation leaves out thermal and zero-point expansion."]}, "run_times": {"this_property": ["HSE06 single point with band energies (40 atoms, 10 k-points, bands at 10 k-points): 64 s on 16 vCPUs (AMD EPYC).", "r²SCAN single point (40 atoms, 20 k-points): 26 s on 4 vCPUs (Intel Xeon).", "r²SCAN single point (40 atoms, 80 k-points): 12 s on 16 vCPUs (AMD EPYC).", "r²SCAN single point with band energies, 3 runs (40 atoms, 20 k-points): from 8 s (bands at 25 k-points) to 25 s (bands at 51 k-points) on 16 vCPUs, summing to 46 s.", "r²SCAN+SOC single point with band energies (40 atoms, 20 k-points, with a search for the band edges over many further k-points): 39 s on 16 vCPUs (Intel Xeon).", "Together these used 45 vCPU-minutes.", "Of these, the runs added for a study of the band edges with spin–orbit coupling (methods run: r²SCAN, r²SCAN+SOC) used 28 vCPU-minutes.", "A calculation may also rest on runs that weren't added for it."]}}